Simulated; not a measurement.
{"formula": "CaS2O7", "space_group": "P-1", "property": "electric field gradients and quadrupole couplings", "method": {"name": "r²SCAN", "program": "dft", "known_error": "In our tests on 74 crystals, 83 quadrupole couplings of various elements lay typically 10% from the measured ones, and within 25% four times in five, though small ones can be far off."}, "notes": ["The gradients are for atoms at rest. Vzz is the tensor's principal value of largest size. A coupling is the size of eQVzz/h, for the isotope's tabulated quadrupole moment Q (Stone, IAEA, INDC(NDS)-0833, 2021). A site's number counts its element's sites in the structure's order.", "The remaining notes are on the crystal's structure and ground state.", "The gap in r²SCAN is typically 20 to 30% too narrow, by our tests."], "caution": "Some of these results are doubtful; see the notes after them.", "structure": {"cell": {"a": 5.326, "b": 7.435, "c": 9.003, "alpha": 92.86, "beta": 96.16, "gamma": 107.71}, "sites": [["Ca", "1a", 0, 0, 0], ["Ca", "1h", 0.5, 0.5, 0.5], ["S", "2i", 0.0013, 0.3589, 0.7358], ["S", "2i", 0.3476, 0.7396, 0.8136], ["O", "2i", 0.0806, 0.7938, 0.1697], ["O", "2i", 0.1459, 0.8323, 0.8194], ["O", "2i", 0.1517, 0.3217, 0.6198], ["O", "2i", 0.2071, 0.5634, 0.3162], ["O", "2i", 0.2116, 0.5225, 0.8563], ["O", "2i", 0.4251, 0.7237, 0.6654], ["O", "2i", 0.4338, 0.194, 0.0669]], "relaxed_in": "r²SCAN", "starting_structure": "a guess, made by putting other elements into another crystal's structure, and relaxing or resizing it with learned potentials"}, "values": {"sites": {"Ca1": {"Vzz_1e21_V_per_m2": 0.56, "asymmetry": 0.98, "isotope": "43Ca", "quadrupole_coupling_size_MHz": 0.557, "highest_NQR_line_MHz": 0.107}, "Ca2": {"Vzz_1e21_V_per_m2": 2.68, "asymmetry": 0.87, "isotope": "43Ca", "quadrupole_coupling_size_MHz": 2.64, "highest_NQR_line_MHz": 0.52}, "S1": {"Vzz_1e21_V_per_m2": 7.53, "asymmetry": 0.09, "isotope": "33S", "quadrupole_coupling_size_MHz": 12.6, "highest_NQR_line_MHz": 6.32}, "S2": {"Vzz_1e21_V_per_m2": 7.49, "asymmetry": 0.06, "isotope": "33S", "quadrupole_coupling_size_MHz": 12.6, "highest_NQR_line_MHz": 6.29}, "O1": {"Vzz_1e21_V_per_m2": 13.2, "asymmetry": 0.22, "Vzz_axis": "towards a neighbouring S", "isotope": "17O", "quadrupole_coupling_size_MHz": 8.18, "highest_NQR_line_MHz": 2.43}, "O2": {"Vzz_1e21_V_per_m2": 13.2, "asymmetry": 0.15, "Vzz_axis": "towards a neighbouring S", "isotope": "17O", "quadrupole_coupling_size_MHz": 8.14, "highest_NQR_line_MHz": 2.43}, "O3": {"Vzz_1e21_V_per_m2": 13.2, "asymmetry": 0.21, "Vzz_axis": "towards a neighbouring S", "isotope": "17O", "quadrupole_coupling_size_MHz": 8.18, "highest_NQR_line_MHz": 2.43}, "O4": {"Vzz_1e21_V_per_m2": 13.2, "asymmetry": 0.19, "Vzz_axis": "towards a neighbouring S", "isotope": "17O", "quadrupole_coupling_size_MHz": 8.19, "highest_NQR_line_MHz": 2.44}, "O5": {"Vzz_1e21_V_per_m2": 17.0, "asymmetry": 0.82, "Vzz_axis": "at 29° to its shortest bond (to S)", "isotope": "17O", "quadrupole_coupling_size_MHz": 10.5, "highest_NQR_line_MHz": 2.87}, "O6": {"Vzz_1e21_V_per_m2": 13.2, "asymmetry": 0.2, "Vzz_axis": "towards a neighbouring S", "isotope": "17O", "quadrupole_coupling_size_MHz": 8.15, "highest_NQR_line_MHz": 2.42}, "O7": {"Vzz_1e21_V_per_m2": 13.1, "asymmetry": 0.23, "Vzz_axis": "towards a neighbouring S", "isotope": "17O", "quadrupole_coupling_size_MHz": 8.13, "highest_NQR_line_MHz": 2.41}}}, "ground_state": {"method": "r²SCAN", "program": "dft", "energy_above_hull_meV_per_atom": 0, "magnetic_order": "none"}, "notes_on_the_results": {"notes": ["By Löwdin's projections, O1's p orbital along the axis of Vzz holds 1.45 electrons, and the two across it 1.77 each on average; O4's p orbital along the axis of Vzz holds 1.46 electrons, and the two across it 1.77 each on average; O5's p orbital along the axis of Vzz holds 1.36 electrons, and the two across it 1.78 each on average. These counts move charge from anions to cations, so they compare only between sites with like neighbours, and to about 0.03 electron. In our tests such counts followed large changes of a gradient, but not always those of about 10%.", "Where the asymmetry is near 1, Vzz's sign and axis say little."]}, "run_times": {"this_property": ["r²SCAN single point with electric field gradients (20 atoms, 120 k-points): 10 s on 16 vCPUs (AMD EPYC).", "r²SCAN single point (20 atoms, 120 k-points): 16 s on 16 vCPUs (AMD EPYC).", "Together these used 6.9 vCPU-minutes."]}}